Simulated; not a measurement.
{"fragment": "N(CH3)2", "formula": "C2H6N", "face": "Mo(321)", "about": "Part of a network of reactions for the thermal atomic layer deposition of Mo on itself. The slab was cut from the crystal at rev-vdW-DF2's lattice (a = 3.149 Å), and is 8.2 Å thick, with its lowest 45% of atoms held. It has narrow (110) terraces, between close-packed steps. In rev-vdW-DF2's tests of this slab with Cl, CO and an adatom, a finer k-mesh than the energies' moved an energy of adsorption by up to 0.02 eV (0.9%), a wider cell (where the site was the same) by 0.010 eV (0.5%), and more held layers by 0.007 eV (0.4%), where the percentages are of those energies' mean size.", "method": "Plane-wave PAW DFT. rev-vdW-DF2 made the structures and vibrations, from starts that learned potentials proposed, and r²SCAN+rVV10, optB88-vdW and RPBE are single points on those structures. optB88-vdW is close kin to rev-vdW-DF2, so their agreement shows little, and RPBE has no dispersion, so it binds large fragments too weakly. A star marks what is adsorbed. Each fragment is alone in its cell on a clean face, where a film that grows is crowded and rough. Energies are electronic, with no zero-point energy unless they say so. The slab is Mo66, with its lowest 30 atoms held, in a cell of 1.11 nm² by 25 Å, with a dipole correction. Its k-mesh is 2×2 shifted for structures and 3×3 for energies, which are extrapolated from a Gaussian smearing of 0.2 eV. Each energy had a search for lower electronic states. rev-vdW-DF2's also tested for a magnet, and the other methods have spin only where it found one. Free molecules and solids were relaxed in rev-vdW-DF2 too, in cells and meshes of their own, and each method has one cutoff for them and the slab. Atoms count as bonded within 1.22 times the sum of their covalent radii plus 0.1 Å, and hollows of different stacking aren't told apart. Wavenumbers are with the slab held still, so by the reduced mass the stretch of a bond to one of its atoms is too low, by up to about half where that atom is much the lighter.", "search": "The learned potential PET-MAD relaxed 112 starts, which were made by docking it at random sites. It then tried 64 changes to the lowest. Another learned potential relaxed 144 more starts. DFT relaxed 2 of the proposed structures.", "known_errors": ["Against 9 binding energies of H, O and small molecules on Ru, Rh and Ir, derived from measurements, the mean absolute error was 0.33 eV (29% of the mean size) in rev-vdW-DF2, 0.49 (43%) in r²SCAN+rVV10, 0.33 (29%) in optB88-vdW and 0.29 (25%) in RPBE. In rev-vdW-DF2, all of them were too strong. RPBE's error is mostly that of NH₃ and two alkanes, which it binds too weakly or not at all. In rev-vdW-DF2, 7 differences between them of over 0.2 eV (0.61 on average) were 25% off, and 100% had the right sign. So rev-vdW-DF2 missed our pass mark (0.2 eV and 25%, with differences under 50% off and 85% right in sign). Trends between faces are barely tested. No measured case had a halogen, a precursor or a large ligand, or was on Mo or a compound.", "A random 75 early fragments were searched again, about three times as hard and from another seed. In rev-vdW-DF2 that found a state over 0.1 eV lower (3% of a mean formation energy) in 6 of them, by at most 0.8 eV. The larger ones among them had had about 50 to 65 starts on PET-MAD, where later ones have 112."], "first_starts_that_became_something_else_on_PET-MAD": {"CH3NCH2* + H*": 4, "CH3NCH* + 2 H*": 3}, "formation_energy_eV": {"reaction": "2 CH4(g) + NH3(g) → N(CH3)2* + 2.5 H2(g)", "rev-vdW-DF2": 0.02, "r²SCAN+rVV10": 0.1, "optB88-vdW": -0.05, "RPBE": 1.08, "range": "1.13 eV, 362% of their mean size (0.15 eV without RPBE)", "signs": "differ"}, "in_rev-vdW-DF2": {"bonded": "N to 2 Mo", "bonds_to_the_slab_Å": {"N5–Mo(s)": [2.16, 2.17]}, "own_bonds_Å": {"C1–H2": 1.1, "C1–H3": 1.11, "C1–H4": 1.11, "C1–N5": 1.48, "N5–C6": 1.48, "C6–H7": 1.1, "C6–H8": 1.1, "C6–H9": 1.11}, "bader_charge_e": -0.51, "bader_charges_e": {"C1": 0.3, "H2": 0.01, "H3": 0.0, "H4": 0.0, "N5": -1.12, "C6": 0.28, "H7": 0.0, "H8": 0.02, "H9": -0.0}, "work_function_eV": {"clean": 4.45, "with_it": 4.04}, "d_band_centre_of_the_bonded_atoms_when_clean_eV": -0.15, "largest_move_of_a_slab_atom_Å": 0.1, "wavenumbers_cm-1": "70 103 118 209 214 224 252 375 476 887 1005 1062 1091 1114 1193 1378 1400 1413 1427 1430 1442 2880 2883 2932 2938 2981 2995", "poses_and_their_eV_above_it_on_the_structures_mesh": [["N to 2 Mo", 0.0], ["N to 2 Mo", 0.71]], "structure_Å": "C1 0.00 0.00 2.71; H2 -0.63 -0.73 2.18; H3 -0.65 0.64 3.34; H4 0.69 -0.55 3.38; N5 0.76 0.82 1.75; C6 1.61 1.78 2.49; H7 2.31 1.24 3.16; H8 2.19 2.40 1.79; H9 0.98 2.45 3.12; Mo(s) 1.65 -0.22 0.08; Mo(s) -0.33 1.70 0.09"}, "run_times": ["a search for a fragment's poses with the learned potential PET-MAD (75 atoms): 341 s on 16 vCPUs (AMD EPYC).", "relaxations with a learned potential, and not DFT (75 atoms): 26 s on one shared H100.", "rev-vdW-DF2 relaxation of a slab, 3 runs (66 to 75 atoms): 29 to 131 s each on 16 vCPUs (AMD EPYC).", "rev-vdW-DF2 single point on a slab, with a search for lower electronic states, 3 runs (66 to 75 atoms): 16 to 402 s each on 16 vCPUs (AMD EPYC).", "r²SCAN+rVV10 single point on a slab, with a search for lower electronic states, 2 runs (66 to 75 atoms): 117 to 241 s each on 16 vCPUs (AMD EPYC, Intel Xeon).", "optB88-vdW single point on a slab, with a search for lower electronic states, 2 runs (66 to 75 atoms): 36 to 253 s each on 16 vCPUs (AMD EPYC, Intel Xeon).", "RPBE single point on a slab, with a search for lower electronic states, 2 runs (66 to 75 atoms): 34 to 48 s each on 16 vCPUs (AMD EPYC).", "rev-vdW-DF2 force constants of an adsorbate by finite differences in the DFT code, 2 runs (75 atoms): 739 to 917 s each on 16 vCPUs (Intel Xeon)."]}